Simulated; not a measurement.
{"formula": "Zn4Se3S", "space_group": "P-43m", "property": "shifts of the vibrations at Γ with pressure", "method": {"name": "harmonic modes at Γ, from force constants by perturbation theory in r²SCAN, in cells with 2% less and more volume, with the shape and atoms relaxed", "program": "The DFT code, with our own scripts for the modes and their slopes", "known_error": "In our tests on 14 insulators without moments, half of 62 measured slopes, all under 10 cm⁻¹ per GPa, were met within 0.4, and nine in ten within 1.1."}, "notes": ["A Grüneisen parameter is −d ln ν/d ln V, and a slope is that times the frequency over the bulk modulus, both at zero pressure and 0 K.", "In our tests, two codes' Grüneisen parameters differed by up to 0.15 for lines above 170 cm⁻¹, and mostly by up to 0.4 for those from 90 to 150, and none under 90 was compared. For a line near 90 cm⁻¹ that pressure softens fast, they were −5.9 and −4.4.", "Polar modes are taken at their transverse frequencies.", "The remaining notes are on the crystal's structure and ground state.", "The gap in r²SCAN is typically 20 to 30% too narrow, by our tests."], "structure": {"cell": {"a": 5.597}, "sites": [["Zn", "4e", 0.2436, 0.2436, 0.2436], ["Se", "3c", 0, 0.5, 0.5], ["S", "1a", 0, 0, 0]], "relaxed_in": "r²SCAN", "starting_structure": "an ordered model of a disordered alloy, made by putting other elements into a structure from the Materials Project or the Crystallography Open Database and relaxing it with the learned potential PET-OMat"}, "values": {"highest_mode_slope_cm-1_per_GPa": 7.3, "highest_mode_gruneisen_parameter": 1.74, "least_gruneisen_parameter_of_modes_from_50_cm-1": -1.2, "modes": [{"frequency_cm-1": 75, "symmetry": "T1", "allowed_in": "neither Raman nor infrared", "gruneisen_parameter": -1.2, "slope_cm-1_per_GPa": -1.3, "kinetic_energy_and_motion": "Zn 62%, Se 38%"}, {"frequency_cm-1": 78, "symmetry": "T2", "allowed_in": "Raman and infrared", "gruneisen_parameter": -0.8, "slope_cm-1_per_GPa": -0.9, "kinetic_energy_and_motion": "Zn 72%, Se 20%"}, {"frequency_cm-1": 200, "symmetry": "A1", "allowed_in": "Raman", "gruneisen_parameter": 1.18, "slope_cm-1_per_GPa": 3.5, "kinetic_energy_and_motion": "Zn 100%"}, {"frequency_cm-1": 203, "symmetry": "E", "allowed_in": "Raman", "gruneisen_parameter": 1.05, "slope_cm-1_per_GPa": 3.1, "kinetic_energy_and_motion": "Zn 100%; stretches Zn–Se"}, {"frequency_cm-1": 204, "symmetry": "T2", "allowed_in": "Raman and infrared", "gruneisen_parameter": 1.54, "slope_cm-1_per_GPa": 4.6, "kinetic_energy_and_motion": "Se 77%, Zn 23%; stretches Zn–Se"}, {"frequency_cm-1": 209, "symmetry": "T2", "allowed_in": "Raman and infrared", "gruneisen_parameter": 1.71, "slope_cm-1_per_GPa": 5.2, "kinetic_energy_and_motion": "Se 56%, Zn 43%; stretches Zn–Se"}, {"frequency_cm-1": 214, "symmetry": "T1", "allowed_in": "neither Raman nor infrared", "gruneisen_parameter": 2.04, "slope_cm-1_per_GPa": 6.4, "kinetic_energy_and_motion": "Se 62%, Zn 38%; stretches Zn–Se"}, {"frequency_cm-1": 285, "symmetry": "T2", "allowed_in": "Raman and infrared", "gruneisen_parameter": 1.74, "slope_cm-1_per_GPa": 7.3, "kinetic_energy_and_motion": "S 86%; stretches Zn–S"}], "bulk_modulus_GPa": 68}, "ground_state": {"method": "r²SCAN", "program": "dft", "energy_above_hull_meV_per_atom": 7, "magnetic_order": "none"}, "notes_on_the_results": {"notes": ["A separate calculation of its harmonic spectrum, by frozen waves, found no imaginary mode at its own wavevectors."]}, "run_times": {"this_property": ["r²SCAN relaxation in a fixed cell, 3 runs (8 atoms, 256 k-points): from 8 s (1 step) to 13 s (2 steps) on 4 vCPUs, summing to 32 s.", "r²SCAN DFPT Γ-point phonons with their ground state, 3 runs (8 atoms, 5×5×5 k-mesh): 17 s each on 16 vCPUs (AMD EPYC), summing to 51 s.", "Together these used 16 vCPU-minutes."]}}